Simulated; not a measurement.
{"material": "amorphous SiO₂/largely crystalline HfO₂ with an oxide layer of 50% Tm and 50% Y", "family": "dipole layers between amorphous silica and largely crystalline hafnia", "design": {"dopant": "Y", "codopant": "Tm", "share": 50}, "added_cations_1e14_per_cm2": {"Tm": 3.63, "Y": 3.63}, "method": "Learned potentials made this structure. NEP89 quenched the two films, and PET-MAD relaxed them, and then, with every mass set to 25 u, melted the middle of the stack at 5000 K, held it at 3200 K for 4.5 ps, cooled it to 1400 K in 9 ps and then to 100 K, and relaxed it. r²SCAN in our DFT code at 500 eV (PAW, Γ point, dipole correction) then relaxed it for up to 12 steps, towards 0.12 eV/Å. Atoms tagged 0 stayed where the potentials put them, and those tagged 2 moved as one body. The undoped stacks' and crystalline oxides' values were calculated beforehand in our DFT code, with the same PAW files. A threshold shift is the vacuum step of a blank, which is the same stack with a layer of HfO₂, less this stack's. The learned potential is poor for open 4f shells, so it melted Lu in place of Tm, and only the DFT relaxation tells the two apart. There Tm is trivalent, with its 4f electrons held in the core, so their levels are left out of the gap.", "check_against_measurements": "This method missed its check: for six elements, differences between mean shifts were 0.32 V off, where 0.25 was allowed and predicting no change gives 0.44. That supports a large change's direction, and not its size. The other quantities are unchecked. No measured shift was compared for Tm. Measured with Y alone, in other stacks: −0.14 V for 0.1 nm of its oxide, and −0.22 V for 0.7 nm (Zheng et al., IEEE Transactions on Electron Devices, 2022).", "limits": "There is no silicon channel, gate metal or fixed charge, and the layer was put at the interface by hand. The potentials have no explicit long-range electrostatics. PET-MAD's energies favour large dipoles more than r²SCAN's do, so it probably exaggerates differences between layers. The slab's free faces can set its gap. The melt's height is fixed by an assumed volume for each oxide, which the added thickness mostly repeats.", "note": "This is one small glass. Its step scatters from glass to glass by 0.6 to 1.2 V, depending on the layer, so only the mean of many is a prediction. A state's shares are as our DFT code divides it among the atoms, and another division would give other shares.", "caution": "Some of these results are doubtful; see the notes after them.", "zero_of_the_shifts": "The blank only adds HfO₂ to HfO₂, which should shift nothing, yet its vacuum step lies 0.26 ± 0.05 V from that of the stack with no layer, for an unknown cause. So the zero of these shifts is unsure by about that much, and those from the blank were mostly more negative than the measured ones.", "threshold_shift_of_all_cells_V": {"mean": -0.305, "standard_error": 0.077, "cells": 127, "mean_from_the_stack_with_no_layer": -0.043}, "r2SCAN": {"vacuum_step_hafnia_less_silica_eV": -1.203, "slab_gap_eV": 3.896, "highest_filled_state_shares": {"O": 0.96, "Si": 0.0, "Hf": 0.02, "Tm": 0.01, "Y": 0.01}, "lowest_empty_state_shares": {"O": 0.4, "Si": 0.0, "Hf": 0.6, "Tm": 0.0, "Y": 0.0}, "threshold_shift_V": -0.092, "largest_force_left_eV_per_angstrom": 0.089, "dopants": {"Tm": {"effective_coordination_number": 5.16, "oxygen_bond_angstrom": 2.218, "share_of_its_oxygens_on_Si": 0.35, "share_of_its_oxygens_on_Hf": 0.47}, "Y": {"effective_coordination_number": 5.05, "oxygen_bond_angstrom": 2.279, "share_of_its_oxygens_on_Si": 0.19, "share_of_its_oxygens_on_Hf": 0.62}}, "Si_O_Si_bridges": 45, "oxygens_on_one_Si": 6, "O_O_bonds": 0}, "structure_from_the_learned_potentials": {"cell_angstrom": [10.5, 10.5, 29.0], "elements": "O O Si O O O O Si O O O Si O O O Si O Si Si O O O O O O O Si O Si Si O O O Si O O Si O Si O Si O O O O Si O O Si O Si O O O O Si O O Si O O Si Si O O Si Si O Si Si O O O O Hf O O O O O O O O O Hf Hf O Hf Hf O O Hf O Hf O O O Hf O Hf Hf O O O O O O Hf Hf O O O Hf Hf O O Hf O Hf O O Hf O O O Hf O O O O Hf Hf O Hf O O O Hf O O O O Hf Hf O O O Tm O Tm O Y Tm Y O O Y O O O O Tm Y O", "tags": "10001001100001100100101100100110101011111001100111110011100001001111001122121112221222121112211211212121222122111212121122221221111222112111212111111111111111111111", "positions_angstrom": [[6.358, 9.106, 9.803], [10.329, 9.98, 5.375], [3.38, 1.358, 6.078], [6.757, 5.049, 8.272], [0.703, 9.325, 9.863], [6.169, 8.656, 5.574], [4.841, 9.188, 7.757], [1.806, 4.352, 12.838], [7.626, 1.527, 12.778], [3.032, 5.545, 5.15], [8.821, 7.913, 5.451], [7.364, 7.682, 6.118], [7.902, 3.769, 6.303], [8.344, 7.599, 10.317], [1.952, 8.553, 12.004], [0.332, 0.782, 6.193], [10.494, 8.426, 7.483], [4.127, 2.079, 9.084], [10.331, 9.633, 8.572], [9.469, 2.91, 8.299], [9.251, 4.534, 10.522], [4.723, 3.605, 8.899], [5.105, 5.597, 10.377], [2.94, 1.935, 10.178], [10.488, 4.592, 6.595], [1.016, 7.548, 5.184], [10.199, 3.618, 9.579], [3.54, 8.05, 5.812], [9.413, 3.357, 6.738], [4.195, 5.822, 11.703], [8.038, 4.094, 12.797], [0.295, 0.471, 7.796], [0.378, 2.477, 10.483], [10.304, 8.426, 5.853], [2.645, 5.284, 11.759], [1.853, 0.997, 5.757], [0.737, 9.473, 11.465], [5.523, 2.784, 13.055], [3.527, 8.892, 11.69], [9.262, 6.459, 12.477], [1.704, 1.909, 11.216], [9.912, 2.078, 5.871], [6.963, 6.157, 5.814], [6.665, 3.446, 10.697], [0.867, 4.628, 9.065], [3.625, 4.202, 5.916], [1.872, 6.428, 7.315], [1.197, 0.489, 11.818], [7.712, 8.542, 9.15], [3.735, 9.306, 10.133], [5.932, 4.426, 9.592], [4.96, 5.354, 13.014], [3.558, 1.579, 7.685], [3.666, 2.724, 5.226], [5.213, 0.902, 9.424], [5.007, 9.789, 9.252], [4.191, 9.908, 12.694], [4.324, 0.111, 5.611], [2.386, 6.914, 5.831], [5.187, 4.408, 6.283], [7.48, 7.823, 7.717], [8.604, 7.866, 11.904], [4.714, 9.126, 6.156], [2.556, 3.998, 7.139], [0.202, 4.405, 12.713], [9.278, 4.868, 12.114], [6.949, 2.943, 12.292], [2.196, 2.814, 12.465], [6.7, 4.818, 6.66], [1.29, 4.928, 7.551], [8.413, 9.516, 15.29], [8.761, 9.769, 8.952], [6.526, 5.83, 23.786], [1.276, 8.584, 22.026], [4.76, 0.72, 19.592], [1.268, 5.856, 21.834], [3.027, 7.046, 19.719], [10.07, 4.726, 20.118], [0.426, 1.591, 14.969], [4.78, 8.585, 22.014], [4.779, 0.61, 21.829], [6.526, 0.579, 23.782], [5.549, 9.124, 15.136], [3.024, 5.831, 23.78], [10.029, 9.703, 22.323], [8.274, 1.866, 23.418], [3.023, 4.538, 20.15], [8.275, 7.115, 23.416], [3.734, 8.511, 18.461], [8.459, 9.998, 18.034], [8.75, 2.656, 16.233], [4.776, 1.868, 23.412], [4.775, 3.334, 22.023], [4.71, 5.817, 19.733], [4.936, 2.215, 18.212], [10.026, 8.268, 23.85], [4.608, 4.812, 18.031], [8.401, 0.579, 19.726], [6.524, 8.271, 23.838], [3.206, 3.394, 18.374], [4.776, 7.12, 23.407], [2.672, 8.357, 16.902], [6.524, 3.02, 23.847], [5.075, 9.99, 17.998], [1.272, 3.331, 22.023], [10.023, 5.826, 23.786], [8.282, 8.58, 22.025], [10.26, 8.956, 17.874], [10.021, 4.45, 22.316], [10.023, 3.018, 23.843], [6.962, 6.151, 14.912], [9.988, 1.996, 19.62], [8.221, 4.093, 19.534], [3.022, 4.452, 22.316], [6.714, 1.014, 15.869], [3.029, 8.27, 23.837], [6.056, 5.92, 16.708], [10.029, 0.578, 23.795], [1.098, 0.896, 19.723], [5.332, 7.223, 18.444], [3.023, 3.02, 23.843], [3.029, 9.703, 22.312], [8.282, 0.604, 21.838], [4.777, 5.855, 21.83], [7.466, 7.555, 16.914], [1.274, 1.867, 23.415], [3.03, 0.579, 23.78], [5.869, 3.918, 15.948], [0.252, 7.432, 18.983], [7.618, 4.66, 17.789], [6.865, 2.66, 17.031], [6.526, 4.452, 22.317], [8.272, 3.327, 22.023], [1.273, 7.117, 23.414], [10.105, 9.922, 20.158], [1.724, 5.094, 17.82], [8.273, 5.855, 21.834], [1.241, 5.903, 19.633], [6.467, 4.708, 20.246], [3.198, 9.861, 19.998], [1.271, 0.608, 21.834], [4.362, 6.258, 15.61], [6.532, 9.703, 22.312], [6.853, 9.447, 16.595], [4.246, 7.445, 11.943], [7.381, 8.133, 12.872], [1.888, 2.58, 17.1], [2.078, 0.847, 15.964], [2.253, 4.626, 14.371], [4.376, 3.898, 14.503], [1.08, 10.477, 17.9], [1.848, 6.495, 16.03], [0.18, 3.53, 16.046], [8.803, 1.037, 14.655], [2.871, 1.892, 19.709], [9.809, 9.008, 12.1], [8.871, 7.181, 15.108], [0.134, 8.116, 16.174], [7.48, 2.27, 19.035], [6.532, 10.332, 20.214], [10.359, 5.54, 15.513], [5.58, 7.354, 13.903], [5.328, 0.657, 14.006], [3.762, 1.706, 15.018]]}, "structure_after_r2SCAN": {"cell_angstrom": [10.5, 10.5, 29.0], "elements": "O O Si O O O O Si O O O Si O O O Si O Si Si O O O O O O O Si O Si Si O O O Si O O Si O Si O Si O O O O Si O O Si O Si O O O O Si O O Si O O Si Si O O Si Si O Si Si O O O O Hf O O O O O O O O O Hf Hf O Hf Hf O O Hf O Hf O O O Hf O Hf Hf O O O O O O Hf Hf O O O Hf Hf O O Hf O Hf O O Hf O O O Hf O O O O Hf Hf O Hf O O O Hf O O O O Hf Hf O O O Tm O Tm O Y Tm Y O O Y O O O O Tm Y O", "tags": "10001001100001100100101100100110101011111001100111110011100001001111001122121112221222121112211211212121222122111212121122221221111222112111212111111111111111111111", "positions_angstrom": [[6.388, 9.126, 9.782], [10.329, 9.98, 5.375], [3.38, 1.358, 6.078], [6.757, 5.049, 8.272], [0.746, 9.339, 9.842], [6.169, 8.656, 5.574], [4.841, 9.188, 7.757], [1.955, 4.43, 12.774], [7.809, 1.64, 12.614], [3.032, 5.545, 5.15], [8.821, 7.913, 5.451], [7.364, 7.682, 6.118], [7.902, 3.769, 6.303], [8.456, 7.634, 10.237], [2.096, 8.651, 12.007], [0.332, 0.782, 6.193], [10.494, 8.426, 7.483], [4.152, 2.083, 9.066], [10.331, 9.633, 8.572], [9.469, 2.91, 8.299], [9.35, 4.636, 10.511], [4.723, 3.605, 8.899], [5.253, 5.556, 10.435], [2.962, 1.915, 10.141], [10.488, 4.592, 6.595], [1.016, 7.548, 5.184], [10.207, 3.634, 9.571], [3.54, 8.05, 5.812], [9.413, 3.357, 6.738], [4.362, 5.899, 11.739], [8.188, 4.177, 12.756], [0.295, 0.471, 7.796], [0.36, 2.476, 10.47], [10.304, 8.426, 5.853], [2.82, 5.347, 11.725], [1.853, 0.997, 5.757], [0.849, 9.509, 11.44], [5.703, 2.966, 12.878], [3.669, 8.965, 11.691], [9.254, 6.586, 12.452], [1.722, 1.946, 11.16], [9.912, 2.078, 5.871], [6.963, 6.157, 5.814], [6.86, 3.445, 10.552], [0.904, 4.607, 9.06], [3.625, 4.202, 5.916], [1.872, 6.428, 7.315], [1.257, 0.534, 11.802], [7.74, 8.568, 9.125], [3.794, 9.488, 10.165], [5.975, 4.403, 9.567], [5.084, 5.588, 13.117], [3.558, 1.579, 7.685], [3.666, 2.724, 5.226], [5.298, 0.952, 9.354], [5.062, 9.841, 9.224], [4.446, 9.803, 12.796], [4.324, 0.111, 5.611], [2.386, 6.914, 5.831], [5.187, 4.408, 6.283], [7.48, 7.823, 7.717], [8.674, 7.99, 11.815], [4.714, 9.126, 6.156], [2.556, 3.998, 7.139], [0.344, 4.619, 12.716], [9.398, 5.014, 12.093], [7.138, 3.047, 12.148], [2.219, 2.888, 12.359], [6.7, 4.818, 6.66], [1.29, 4.928, 7.551], [8.839, 10.067, 15.068], [8.762, 9.813, 8.916], [7.079, 6.571, 23.59], [1.829, 9.325, 21.829], [5.322, 1.392, 19.411], [1.82, 6.598, 21.638], [3.522, 7.723, 19.383], [10.571, 5.448, 19.915], [0.844, 2.008, 14.914], [5.333, 9.327, 21.817], [5.331, 1.352, 21.632], [7.079, 1.321, 23.585], [6.047, 9.514, 15.108], [3.576, 6.573, 23.584], [10.581, 10.445, 22.127], [8.827, 2.608, 23.222], [3.56, 5.245, 19.979], [8.828, 7.857, 23.219], [4.262, 9.226, 18.203], [8.945, 10.729, 17.836], [9.236, 3.34, 15.957], [5.329, 2.61, 23.216], [5.327, 4.076, 21.827], [5.226, 6.525, 19.535], [5.521, 2.864, 18.064], [10.578, 9.01, 23.654], [5.137, 5.443, 17.908], [8.966, 1.303, 19.526], [7.076, 9.012, 23.641], [3.747, 4.0, 18.168], [5.328, 7.862, 23.211], [3.191, 9.333, 16.625], [7.076, 3.762, 23.651], [5.662, 10.641, 17.851], [1.824, 4.073, 21.826], [10.576, 6.568, 23.59], [8.835, 9.322, 21.829], [10.672, 9.592, 17.674], [10.574, 5.192, 22.119], [10.575, 3.76, 23.647], [7.316, 6.787, 14.79], [10.604, 2.647, 19.422], [8.714, 4.841, 19.274], [3.575, 5.193, 22.119], [7.189, 1.582, 15.688], [3.582, 9.012, 23.64], [6.449, 6.521, 16.543], [10.582, 1.32, 23.598], [1.665, 1.514, 19.532], [5.857, 7.904, 18.22], [3.576, 3.761, 23.646], [3.582, 10.444, 22.116], [8.834, 1.346, 21.641], [5.33, 6.597, 21.634], [8.126, 8.167, 16.832], [1.827, 2.608, 23.218], [3.583, 1.32, 23.583], [6.205, 4.466, 15.766], [0.928, 7.967, 18.494], [8.053, 5.338, 17.534], [7.395, 3.291, 16.781], [7.079, 5.193, 22.121], [8.825, 4.069, 21.827], [1.826, 7.859, 23.218], [10.621, 10.562, 19.967], [2.219, 5.546, 17.679], [8.826, 6.596, 21.638], [1.794, 6.484, 19.438], [7.003, 5.439, 20.047], [3.733, 10.539, 19.774], [1.824, 1.35, 21.638], [4.646, 6.964, 15.62], [7.085, 10.445, 22.116], [7.374, 10.014, 16.474], [4.389, 7.522, 11.782], [7.423, 8.494, 12.616], [2.659, 3.075, 16.767], [2.514, 1.087, 15.79], [2.474, 4.605, 14.288], [4.628, 3.931, 14.471], [1.492, 11.091, 17.746], [2.235, 7.273, 16.122], [0.836, 4.07, 15.836], [9.23, 1.601, 14.493], [3.404, 2.563, 19.53], [9.954, 9.017, 12.089], [9.321, 7.736, 15.014], [0.629, 8.906, 15.925], [8.092, 2.994, 18.794], [7.102, 11.06, 20.034], [10.934, 6.209, 15.444], [5.714, 7.773, 13.794], [5.795, 0.788, 13.793], [4.223, 1.799, 14.8]]}, "notes_on_the_results": {"known_limit": "Where our DFT code holds a lanthanide's 4f shell in the core, it uses pslibrary's PAW files with an added f projector. That projector was set by agreement with VASP, so a repeat in VASP isn't wholly independent. "}, "run_times": ["melt and quench of 2 cells with the learned potential PET-MAD, 64 runs (164 atoms): 2,358 to 5,002 s each on 4 vCPUs (AMD EPYC, Intel Xeon).", "r²SCAN relaxation in our DFT code, 128 runs (164 atoms): 153 to 1,364 s each on 16 vCPUs (AMD EPYC, Intel Xeon).", "HSE06 single point in our DFT code, 4 runs (164 atoms): 832 to 1,126 s each on 16 vCPUs (AMD EPYC, Intel Xeon)."]}